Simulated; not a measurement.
{"formula": "Fe", "space_group": "Im-3m", "property": "relaxed structure and ground state", "method": {"name": "optB86b-vdW", "program": "VASP 6.6.1", "in_general": "The crystal is relaxed with density functional theory in VASP, a plane-wave PAW code, using optB86b-vdW, a nonlocal van der Waals functional, with spin. DFT starts from a learned potential's guess (PET-MAD or PET-OMat) where that lies near the starting structure, and from the starting structure too where the guess goes far. A few collinear magnetic orders are tried wherever a moment survives, and the relaxation keeps the starting symmetry unless such an order lowers it. All this is at 0 K, for perfectly ordered crystals, without zero-point energy, spin–orbit coupling or a Hubbard U. VASP gives the energies, forces and stresses, and our own optimiser moves the atoms and the cell, with the stress corrected for the finite cutoff.", "caveats": ["This functional's exchange is a GGA's, which makes a magnetic insulator's gap far too narrow, or closes it. In our test rev-vdW-DF2 gave NiCl₂ 1.0 eV, where HSE06 gave 4.2."]}, "notes": ["This functional's exchange is a GGA's, which makes a magnetic insulator's gap far too narrow, or closes it. In our test rev-vdW-DF2 gave NiCl₂ 1.0 eV, where HSE06 gave 4.2."], "structure": {"cell": {"a": 2.807}, "sites": [["Fe", "2a", 0, 0, 0]], "relaxed_in": "optB86b-vdW", "starting_structure": "a measured one from the Crystallography Open Database", "before_relaxation": {"space_group": "Im-3m", "cell": {"a": 2.865}, "sites": [["Fe", "2a", 0, 0, 0]]}}, "values": {"volume_Å3_per_atom": 11.06, "density_g_per_cm3": 8.38, "band_gap_eV": 0.0, "magnetic_order": "ferromagnetic", "net_spin_moment_μB_per_formula_unit": 2.16, "largest_atomic_spin_moment_μB": 2.19}, "measured": ["Measured at 298 K: a = 2.865 Å (Zhang and Guyot, Physics and Chemistry of Minerals, 1999; COD 9006587). The relaxed volume is 6.0% smaller."], "notes_on_the_results": {"notes": ["Relaxed Fe: space group Im-3m, 1 atom in the primitive cell, 11.06 Å³ per atom, 8.38 g/cm³", "Neighbours: Fe has 14 Fe (8 at 2.43 and 6 at 2.81 Å).", "Elemental Fe couldn't be calculated in optB86b-vdW, so there is no formation energy.", "Magnetism: ferromagnetic, with a net moment of 2.16 μB per formula unit (μ₀M = 2.272 T). The moments within atomic spheres, whose radii are about 0.4 of each atom's shortest bond and so grow with it, are Fe 2.19 μB.", "This is the lowest state found from nine collinear starts. On the structure relaxed from parallel spins, rougher runs with fewer k-points give the states these energies in meV per Fe, by the share of Fe–Fe pairs that are opposed: parallel, 0; 1/4 at 2.43 Å and 1/3 at 2.81 Å, +82; half at 2.43 Å and all at 2.81 Å, +175; half at 2.43 Å and 1/3 at 2.81 Å, +181; half at 2.43 Å and 2/3 at 2.81 Å, +211; all at 2.43 Å and none at 2.81 Å (1.3 μB on Fe), +430. One opposed order ends in a cell of another shape, which differs from this one by a strain of up to 8%, and lies 65 meV per Fe above this state. That isn't a coupling of the spins, so the list's differences are counted instead. An order that turns over less often, as with two layers up and two down, or unevenly, as with one spin in four, lies closer to parallel spins, at +65 meV per Fe with the full k-points, but isn't counted as the best other state. At least one more order whose period is longer than the shortest in its direction lies closer too, and isn't counted either. The list leaves out the state without moments, which lies at +483.", "Band gap (optB86b-vdW): none, so it is a metal. The density of states at the Fermi level, averaged over about 0.1 eV, is 0.97 per eV per atom. Its spin polarisation is 49%, in favour of the majority spin."]}, "run_times": {"this_calculation": ["VASP, optB86b-vdW single point, 11 runs (light settings): from 8 s (1 atom, 16×16×16 k-mesh) to 78 s (4 atoms, 1,024 k-points, spin-polarised) on 16 vCPUs, summing to 5.7 min.", "The learned potential PET-OMat, finite-difference Hessian to precondition DFT's relaxation, 8 runs: from 7 s (1 atom) to 10 s (2 atoms) on 4 vCPUs (AMD EPYC), summing to 74 s.", "VASP, optB86b-vdW relaxation, 8 runs (spin-polarised): from 39 s (1 atom, 16×16×16 k-mesh, 3 steps) to 23 min (2 atoms, 2,048 k-points, 9 steps) on 16 vCPUs, summing to 54 min.", "VASP, optB86b-vdW single point with band energies (1 atom, 22×22×22 k-mesh, bands at 331 k-points, spin-polarised): 29 s on 16 vCPUs (Intel Xeon).", "Together these used 16 vCPU-hours."]}}